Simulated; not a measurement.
{"formula": "TlMn(PO4)2", "space_group": "R-3", "property": "band gap", "method": {"name": "HSE06, without phonons or spin–orbit coupling", "program": "dft", "known_error": "In our tests HSE06 left no gap in two magnets that are measured to have one of about 1 eV or more."}, "notes": ["The calculation keeps the crystal's symmetry, so it could miss a gap that needs orbitals or charges to order, or atoms to pair.", "The remaining notes are on the crystal's structure and ground state.", "r²SCAN+U can choose the wrong magnetic order, or give one to a crystal that really has none."], "caution": "The crystal's structure or ground state is in some doubt; see the notes after the results.", "structure": {"cell": {"a": 4.669, "c": 22.521}, "sites": [["Tl", "3a", 0, 0, 0], ["Mn", "3b", 0, 0, 0.5], ["P", "6c", 0, 0, 0.2373], ["O", "6c", 0, 0, 0.306], ["O", "18f", 0.0059, 0.3685, 0.8833]], "relaxed_in": "r²SCAN+U (U = 1.7 eV on Mn)", "starting_structure": "a calculated one from the Alexandria database"}, "values": {"band_gap_eV": 0.0, "sizes_of_the_largest_moments_within_atomic_spheres_μB": {"Mn": 2.6}}, "ground_state": {"method": "r²SCAN+U", "program": "dft", "energy_above_hull_meV_per_atom": 96, "band_gap_eV": 0.0, "band_gap_with_spin_orbit_eV": 0.0, "magnetic_order": "ferromagnetic", "kind_of_order_is_decided_in_this_method": false}, "notes_on_the_results": {"notes": ["It isn't counted as a half-metal in HSE06: the minority spin has a gap of 2.86 eV, but the Fermi level lies at or beyond its lower edge.", "The remaining notes are on the crystal's structure and ground state.", "The magnetic order is undecided, since the lowest states are too close to rank with confidence.", "The ground state's Fermi level lies about 0.4 eV below a gap of about 1.5 eV, with 1 hole between them for every 12 atoms.", "The crystal comes out as a metal with its U, which suits insulators: a U favours moments, and an order of charges or orbitals that would open a gap can be missed."]}, "run_times": {"this_property": ["HSE06 single point with band energies, 2 runs (12 atoms, 108 k-points, bands at 3 k-points, spin-polarised): 37 to 60 s each on 16 vCPUs (Intel Xeon).", "PBEsol+U single point, 6 runs (12 atoms, 25 k-points, spin-polarised): 6 to 13 s each on 4 vCPUs (Intel Xeon), summing to 51 s.", "PBEsol+U search for the lowest filling of the orbitals (12 atoms, 25 k-points, spin-polarised, light settings): 4 s on 4 vCPUs (Intel Xeon).", "Together these used 30 vCPU-minutes."]}}